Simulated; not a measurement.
{"formula": "FeS2", "space_group": "Pnnm", "property": "point defect", "of": {"defect": "As on S's site"}, "method": {"name": "r²SCAN supercell at one k-point, searched from several starting structures in PBEsol, corrected for its size, and set against HSE06's band edges", "program": "VASP 6.6.1, with our DFT code for the band edges and the permittivity, and pydefect 0.10.1 for the correction", "known_error": "Twenty-four acceptors' levels were 0.26 eV from measured ones on average, and mostly too deep; formation energies were 0.5 eV off for Schottky and Frenkel pairs, nearly all in halides, and a like calculation of neutral oxygen vacancies was 0.8 eV off."}, "notes": ["Charges from +1 to −1 were calculated, in a supercell of 60 atoms whose images lie 9.7 Å apart. There, at one mean-value k-point, away from Γ, VASP relaxed eight defect structures with PBEsol, and then, with r²SCAN, the best at each charge that the defect held. A relaxation stops, often at its first step in the second functional, once it is predicted to gain under 4 meV more in the first or 8 meV in the second, and that gain is counted. One that runs out of steps may have up to 50 meV left. The size correction (after Kumagai and Oba) uses a static permittivity of 16 to 20 by axis.", "This method can miss carriers that trap themselves on low-spin Co in its oxides, so it may miss one on Fe here, and a shallow level may in truth be deep.", "Only the nearest neighbours are listed, so longer bonds may be left out. HSE06 may make the gap of a non-magnetic compound of Fe far too wide, as it does pyrite's by over 1 eV, so levels may lie nearer one edge or both than is given. The edges' error also passes into the formation energies of charged states, and of those with a shallow or localised carrier.", "The remaining notes are on the crystal's structure and ground state.", "The gap in r²SCAN is typically 20 to 30% too narrow, by our tests."], "caution": "Some of these results are doubtful; see the notes after them.", "structure": {"cell": {"a": 4.431, "b": 5.401, "c": 3.379}, "sites": [["Fe", "2a", 0, 0, 0], ["S", "4g", 0.201, 0.3778, 0]], "relaxed_in": "r²SCAN", "starting_structure": "a measured one from the Crystallography Open Database"}, "values": {"host_band_gap_eV": 2.24, "stable_charges": [0, -1], "further_charges_may_be_stable": true, "transition_levels": [{"charges": "0/-1", "above_valence_band_eV": null, "below_conduction_band_eV": null}], "formation_energy_with_fermi_level_at_valence_band_top_eV": {"0": 1.58, "-1": 1.61}, "formation_energy_with_fermi_level_in_mid_gap_eV": 0.49, "growth_for_these_energies": {"favours_the_defect": "most", "chemical_potentials_from_elements_at_0_K_eV": {"As": 0.0, "S": -0.38}, "in_equilibrium_with": ["elemental As", "solid Fe₄S₅ from Alexandria"]}}, "ground_state": {"method": "r²SCAN", "program": "our DFT code", "energy_above_hull_meV_per_atom": 0, "magnetic_order": "none"}, "notes_on_the_results": {"notes": ["Aligned by the mean electrostatic potential, HSE06's valence-band top lies 0.66 eV below r²SCAN's, and its conduction-band bottom 0.28 eV above r²SCAN's, whose gap is 1.30 eV with the supercell's settings. Unless it is said below, a deep level stays put while those edges move, so its depth changes by that edge's shift.", "The level (0/−1) is shallow: no deeper state of its hole was found by a search that began in PBEsol, and a hydrogen-like model with a calculated band mass of 0.87 free-electron masses binds it by roughly 0.034 eV. It isn't clear whether one of its orbitals shifts with a band edge from r²SCAN to HSE06, which leaves its donor level (between 1.50 and 2.24 eV below the conduction-band bottom) and its acceptor level (between 0.03 and 0.74 eV above the valence-band top) unsettled.", "At a charge of −1, it has 1 S at 2.27 Å and 3 Fe at 2.30 Å, where S had 1 S at 2.22 Å and 3 Fe at 2.24 Å.", "These further numbers aren't settled. A state at a charge of +1 isn't counted, since a carrier is too loosely held for this method to be trusted on its energy. If it is counted, then by r²SCAN's own states, at +1 and −1, (+1/−1) lies 0.07 eV above the valence-band top. A carrier in a wide orbital is counted from its band edge there, and moves with it from r²SCAN to HSE06. The energy of so spread a hole depends on the cell. At its one k-point, the perfect crystal's highest filled level lies 0.17 eV below the valence-band top.", "These numbers aren't settled, and are only for information. Counted from the valence-band top, the runs put the level (0/−1) at 0.03 eV.", "With the Fermi level less than 0.62 eV below the conduction-band bottom its energy is below zero, so it would form until it had pushed the Fermi level back."]}, "run_times": {"this_property": ["Our DFT code, r²SCAN single point (6 atoms, 120 k-points): 3 s on 4 vCPUs (Intel Xeon 6975P-C).", "Our DFT code, HSE06 single point with band energies (6 atoms, 250 k-points, bands at 10 k-points): 1.9 min on 16 vCPUs (Intel Xeon).", "Our DFT code, r²SCAN single point with band energies (6 atoms, 324 k-points, bands at 4 k-points): 12 s on 4 vCPUs (AMD EPYC 7R43).", "Our DFT code, r²SCAN DFPT Γ-point phonons, permittivity and Born charges with their ground state (6 atoms, 200 k-points, further k-points of its own for the field's response): 47 s on 4 vCPUs (Intel Xeon Platinum 8275CL).", "pydefect, finite-size charge corrections, 8 runs: 2 to 3 s each on 4 vCPUs, summing to 17 s.", "Its runs, timed or not, include those on the perfect crystal, and any on an element, but not those behind its hull of competing phases."]}}